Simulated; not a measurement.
{"formula": "FeNpTiO6", "space_group": "P4_2nm", "property": "refractive index and optical absorption", "method": {"name": "r²SCAN+U by independent particles, moved to HSE06's gap, without excitons, local fields, phonons or spin–orbit coupling", "program": "dft", "known_error": "We have no test on magnets, and in our tests on 54 other crystals with direct gaps over 1.2 eV, it missed the refractive index measured below the gap by 3% on average."}, "notes": ["Spin–orbit coupling, which is left out, splits a partly filled f shell, and may change the gap and this spectrum markedly.", "The onsets share the error of HSE06's gap. We have no test on such magnets, and in our tests on four magnetic dioxides of actinides HSE06 missed the measured gap by 0.3 eV on average.", "Coordinates of k are in the reciprocal axes of the conventional cell.", "The remaining notes are on the crystal's structure and ground state.", "A partly filled 5f shell has several states in r²SCAN, and a calculation can end in one that is up to 0.1 eV per atom above the lowest, with another gap and another ranking of the magnetic orders.", "The ground state's moments on neptunium are the spins alone, without the orbital moments that spin–orbit coupling brings. The real moments on neptunium, and their order, may be quite different, or they may vanish.", "r²SCAN puts the filled 5f levels of neptunium too high and the empty ones too low, so the real gap may be much wider than r²SCAN's, as it was by 1.5 to 2 eV in our tests of three dioxides.", "r²SCAN+U can choose the wrong magnetic order, or give one to a crystal that really has none."], "caution": "Some of these results are doubtful; see the notes after them.", "structure": {"cell": {"a": 4.749, "c": 9.439}, "sites": [["Fe", "2a", 0, 0, 0], ["Np", "2a", 0, 0, 0.3257], ["Ti", "2a", 0, 0, 0.6603], ["O", "4c", 0.1899, 0.1899, 0.5041], ["O", "4c", 0.1954, 0.1954, 0.8209], ["O", "4c", 0.209, 0.209, 0.164]], "relaxed_in": "r²SCAN+U (U = 2.5 eV on Fe and 1.4 eV on Ti)", "starting_structure": "a calculated one from the Alexandria database"}, "values": {"refractive_index_at_long_wavelengths": 2.55, "electronic_permittivity": 6.56, "refractive_index_at_589_nm": 2.74, "refractive_index_at_589_nm_by_polarisation": {"across c": 2.63, "along c": 2.97}, "birefringence_at_long_wavelengths": 0.427, "birefringence_at_589_nm": 0.335, "abbe_number": null, "onset_of_direct_absorption_at_1_per_μm_eV": 1.8, "onset_above_band_gap_eV": 0.04, "onset_of_direct_absorption_at_10_per_μm_eV": 1.88, "direct_absorption_at_589_nm_per_μm": 17, "efficiency_of_an_ideal_solar_cell_0.5_μm_thick_by_direct_absorption_percent": 25.4}, "ground_state": {"method": "r²SCAN+U", "program": "dft", "energy_above_hull_meV_per_atom": 75, "magnetic_order": "antiferromagnetic"}, "notes_on_the_results": {"notes": ["Every transition is moved up by 0.97 eV, which makes the least direct gap 1.80 eV, as in HSE06. The band gap in HSE06 is 1.76 eV, and without phonons nothing is absorbed between the two.", "The transition across r²SCAN+U's least direct gap, at a point near k = (0.24, 0.24, 0), is weak: its Kane energy 2|p|²/m is 0.06 eV, as a mean over polarisations (0.00 across c and 0.18 along c). No transition at that point up to 3.0 eV higher has a mean Kane energy of 1 eV. But absorption is strong just above that gap, so the transition across the least direct gap doesn't describe the edge.", "Some polarisation reaches 1 per μm at 1.80 eV, and at 2.05 eV all of them do, a spread of 0.25 eV. By axis, it is first reached at 2.05 eV across c and 1.80 eV along c.", "Up to 9 eV, the mean ε₂, smoothed by 0.1 eV, has 5 peaks, of which the lowest in energy and the most prominent are 4.5 at 2.0 eV, 3.9 at 3.4 eV, 5.9 at 4.2 eV and 6.8 at 5.7 eV.", "Light of 589 nm lies above the direct gap, so the index there is the real part of a complex one, which we haven't tested and which can change fast with the wavelength. The mean index doesn't rise from 656 nm to 486, where it is 3.20 and 2.30, so it has no Abbe number.", "The mean indices, the absorption, its onsets and the efficiency are from n and k averaged over the three principal polarisations, whose permittivities are the eigenvalues of the complex tensor. The electronic permittivity is the mean of those eigenvalues in the static limit, and so needn't be the mean index squared. At 589 nm the three polarisations have indices of 2.63, 2.63 and 2.97, and coefficients 4πk/λ of 2.1, 2.1 and 46 per μm. Where the polarisations differ much, a real film or powder can be far from their mean, depending on its grains' size and orientation.", "Sunlight (AM1.5G) offers 20.6 mA/cm² above the band gap of 1.76 eV, of which a film 500 nm thick on a mirror, with no reflection at its front, absorbs 18.8. With only the radiative loss of a perfect absorber with that gap, a film's efficiency would be 25.4%. That is as uncertain as the absorption near the edge.", "The shift exceeds the gap that it corrects, so the strength of the absorption near the edge is uncertain. Where that absorption is strong, the index is uncertain too, even at long wavelengths. In a magnet one shift for all transitions is crude, and those within an ion's own shell, which colour many such crystals, are missing. With Np, spin–orbit coupling could lower the edge by anything from almost nothing to about 1.2 eV, and no value from this spectrum is corrected for that. If p, d or f levels of Np form a band edge, spin–orbit coupling mixes them, which can brighten a weak or forbidden transition, though not one that parity forbids, and can shrink the spread between polarisations. r²SCAN+U misplaces the f levels of Np, so the transitions from or to them are unreliable."]}, "run_times": {"this_property": ["HSE06 single point with band energies, 2 runs (18 atoms, 75 k-points, spin-polarised): 22 min (bands at 10 k-points) and 36 min (bands at 8 k-points) on 16 vCPUs (Intel Xeon).", "PBEsol+U single point, 2 runs (18 atoms, 18 k-points, spin-polarised): 30 to 52 s each on 4 vCPUs (Intel Xeon).", "PBEsol+U search for the lowest filling of the orbitals (18 atoms, 18 k-points, spin-polarised, light settings): 6.2 min on 4 vCPUs (Intel Xeon).", "HSE06 single point with band energies, with its SCF unconverged (18 atoms, 75 k-points, bands at 10 k-points, spin-polarised): 6.1 min on 16 vCPUs (Intel Xeon).", "r²SCAN+U single point with independent-particle optics, 2 runs (18 atoms, 200 k-points, spin-polarised): 2.1 min (1 k-point for the optics, 67 empty bands) and 18 min (93 empty bands, k·p interpolation between the k-points) on 16 vCPUs (Intel Xeon).", "Together these used 23 vCPU-hours."]}}